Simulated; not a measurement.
{"formula": "SrPdAgGe2", "space_group": "I-4m2", "property": "surface energy and work function", "of": {"face": "(0 0 1)", "termination": "half a plane of Sr, with Ge at 1.26 Å beneath it as cut"}, "method": {"name": "r²SCAN on a slab", "program": "dft", "known_error": "In our r²SCAN tests, work functions were 0.2 eV too low on average and up to 0.7 (37 faces of 16 crystals), and five elements' mean surface energies within 21% of measurement; compounds' are untested."}, "notes": ["The surface stress is rough: in our test on one face of a metal, it went from 0.8 to 1.9 N/m with the mesh and the thickness.", "The cut leaves half of one plane on each side, and a face that ends in a whole plane can have very different values.", "The cut breaks 20.2 Sr–Ge (3.39 Å), 10.1 Sr–Ag (3.42 Å), 10.1 Sr–Pd (3.42 Å) and 5.0 Ge–Ge (2.52 Å) bonds per nm², for the two new faces together.", "The slab is bare and stoichiometric. A learned potential (PET-OMat) chose its cut and starting positions, from which r²SCAN relaxed it. A reconstruction may have been missed, and no other thickness was tried."], "structure": {"cell": {"a": 4.452, "c": 10.378}, "sites": [["Sr", "2a", 0, 0, 0], ["Pd", "2c", 0, 0.5, 0.25], ["Ag", "2d", 0, 0.5, 0.75], ["Ge", "4e", 0, 0, 0.3785]], "relaxed_in": "r²SCAN", "starting_structure": "a calculated one from the Alexandria database", "slab": {"atoms": 30, "thickness_A": 15.6, "surface_cell": {"a": 6.3, "b": 6.3, "gamma": 90.0}}}, "values": {"surface_energy_J_per_m2": 1.07, "work_function_eV": 2.06, "tensile_surface_stress_averaged_over_directions_N_per_m": 0.1, "outer_atoms_move_out_from_slab_middle_A": {"Sr": -0.35}}, "ground_state": {"method": "r²SCAN", "program": "dft", "energy_above_hull_meV_per_atom": 31, "magnetic_order": "none"}, "notes_on_the_results": {"notes": ["Another cut of this face gives 1.0 J/m², as the mean of its two sides.", "Another cut of this face gives 1.08 J/m², as the mean of its two sides."]}, "run_times": {"this_property": ["The learned potential PET-OMat, first guess at the structure, which DFT may not use (5 atoms): 7 s on 4 vCPUs (Intel Xeon).", "The learned potential PET-OMat, screening and relaxations of candidate slabs, 4 runs (at most 112 atoms): from 50 s (1 face) to 4.1 min (13 faces) on 16 vCPUs (AMD EPYC), summing to 7.1 min.", "r²SCAN relaxation in a fixed cell, 6 runs (cell with vacuum): from 64 s (30 atoms, 36 k-points, 4 steps) to 6.2 min (40 atoms, 30 k-points, 4 steps) on 16 vCPUs, summing to 17 min.", "r²SCAN single point, 9 runs: from 27 s (10 atoms, 1,053 k-points) to 2.5 min (40 atoms, 63 k-points, cell with vacuum) on 16 vCPUs, summing to 11 min.", "r²SCAN single point, 2 runs (5 atoms): 84 s (2,025 k-points) and 2.0 min (2,704 k-points) on 4 vCPUs.", "Together these used 9.4 vCPU-hours.", "These runs were for 6 cuts of its faces together."]}}